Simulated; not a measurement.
{"formula": "MgCrV(PO4)2F2", "space_group": "P-1", "property": "refractive index and optical absorption", "method": {"name": "r²SCAN+U by independent particles, moved to HSE06's gap, without excitons, local fields, phonons or spin–orbit coupling", "program": "dft", "known_error": "We have no test on magnets, and in our tests on 54 other crystals with direct gaps over 1.2 eV, it missed the refractive index measured below the gap by 3% on average."}, "notes": ["In a magnet one shift for all transitions is crude, and those within an ion's own shell, which colour many such crystals, are missing.", "The onsets share the error of HSE06's gap. In our tests on 44 magnetic insulators of 3d metals, HSE06 missed the measured gap, mostly an edge of absorption, by 0.7 eV on average, and was usually too wide.", "The remaining notes are on the crystal's structure and ground state.", "In our tests on oxides, the gap in r²SCAN with a U missed measured ones by 0.5 eV on average, and was about as often too wide as too narrow.", "r²SCAN+U can choose the wrong magnetic order, or give one to a crystal that really has none."], "values": {"refractive_index_at_long_wavelengths": 1.71, "electronic_permittivity": 2.92, "refractive_index_at_589_nm": 1.74, "refractive_index_at_589_nm_by_polarisation": {"at 59° from a": 1.67, "at 31° from a": 1.73, "at 15° from b": 1.81}, "birefringence_at_long_wavelengths": 0.128, "birefringence_at_589_nm": 0.136, "abbe_number": 32, "onset_of_direct_absorption_at_1_per_μm_eV": 3.76, "onset_above_band_gap_eV": 0.48, "onset_of_direct_absorption_at_10_per_μm_eV": 3.81, "direct_absorption_at_589_nm_per_μm": 0, "efficiency_of_an_ideal_solar_cell_0.5_μm_thick_by_direct_absorption_percent": 0.6}, "structure": {"cell": {"a": 5.087, "b": 5.384, "c": 7.277, "alpha": 110.87, "beta": 108.65, "gamma": 91.8}, "sites": [["Mg", "1a", 0, 0, 0], ["Cr", "1c", 0, 0.5, 0], ["V", "1f", 0.5, 0, 0.5], ["P", "2i", 0.3834, 0.6038, 0.7453], ["O", "2i", 0.1791, 0.6812, 0.8688], ["O", "2i", 0.3095, 0.3103, 0.0897], ["O", "2i", 0.3231, 0.3014, 0.6261], ["O", "2i", 0.3466, 0.769, 0.6112], ["F", "2i", 0.1443, 0.8538, 0.2311]], "relaxed_in": "r²SCAN+U (U = 1 eV on Cr and 1 eV on V)", "starting_structure": "a calculated one from the Materials Project"}, "ground_state": {"method": "r²SCAN+U", "program": "dft", "energy_above_hull_meV_per_atom": 39, "magnetic_order": "antiferromagnetic"}, "notes_on_the_results": {"notes": ["Every transition is moved up by 1.60 eV, which makes the least direct gap 3.29 eV, as in HSE06. That is also its band gap, to within 0.02 eV.", "The transition across r²SCAN+U's least direct gap is forbidden or nearly so: its Kane energy 2|p|²/m is under 0.01 eV. No transition at that point up to 3.0 eV higher has a mean Kane energy of 1 eV.", "Direct absorption that is under 1 per μm, but can still matter in a thick piece, begins at the least direct gap of 3.29 eV.", "Some polarisation reaches 1 per μm at 3.73 eV, and each has done so by 4.88 eV. But they don't all reach it at once until 5.47 eV.", "Up to 10 eV, the mean ε₂, smoothed, has peaks of 0.67 at 3.9 eV, 1.2 at 5.5 eV, 1.5 at 7.0 eV and 1.8 at 8.2 eV."]}, "run_times": {"this_property": ["HSE06 single point with band energies (30 atoms, 24 k-points, bands at 4 k-points, spin-polarised): 2.2 min on 16 vCPUs (AMD EPYC).", "r²SCAN+U single point with independent-particle optics, 2 runs (30 atoms, 120 k-points, spin-polarised): 1.7 min (1 k-point for the optics, 61 empty bands) and 45 min (100 empty bands) on 16 vCPUs (AMD EPYC).", "Together these used 13 vCPU-hours."]}}